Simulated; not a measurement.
{"formula": "WTe2", "space_group": "P6_3/mmc", "property": "point defect", "of": {"defect": "O on Te's site"}, "method": {"name": "HSE06 supercell at one k-point, with the atoms held where r²SCAN+rVV10 left them after a search in PBEsol, and corrected for its size", "program": "VASP 6.6.1, with our DFT code for the band gap and the permittivities, and pydefect 0.10.1 for the correction", "known_error": "This sort of defect wasn't checked systematically, but donors' levels deeper than 0.1 eV were 0.3 eV from measured ones on average, and anion vacancies' 0.5 eV."}, "notes": ["Charges from +2 to −2 were calculated, in a supercell of 54 atoms whose images lie 10.6 Å apart. There, at one mean-value k-point, away from Γ, VASP relaxed 15 defect structures with PBEsol, and then, with r²SCAN+rVV10, the best at each charge that the defect held. A relaxation stops, often at its first step in the second functional, once it is predicted to gain under 4 meV more in the first or 8 meV in the second, and that gain is counted. One that runs out of steps may have up to 50 meV left. The size correction (after Kumagai and Oba) uses a static permittivity of 8.3 to 18.5 by axis.", "An electron that might trap itself beside it wasn't sought. Only the nearest neighbours are listed, so longer bonds may be left out.", "The remaining notes are on the crystal's structure and ground state.", "A real form can lie above another if it is made at high pressure or temperature. DFT can also misrank two forms, as r²SCAN puts rutile above anatase, and hcp Co above bcc.", "Without spin–orbit coupling, a narrow gap in r²SCAN+rVV10 of a compound of Sb, Te, Hg or Tl can be too wide as well as too narrow.", "With spin–orbit coupling a gap in r²SCAN+rVV10 is usually too narrow, so it needn't be nearer the real one than the gap without."], "caution": "The crystal's structure or ground state is in some doubt; see the notes after the results.", "structure": {"cell": {"a": 3.539, "c": 14.212}, "sites": [["W", "2c", "1/3", "2/3", 0.25], ["Te", "4f", "1/3", "2/3", 0.6234]], "relaxed_in": "r²SCAN+rVV10", "starting_structure": "a calculated one from the Materials Project"}, "values": {"host_band_gap_eV": 1.24, "stable_charges": [0], "transition_levels": []}, "ground_state": {"method": "r²SCAN+rVV10", "program": "our DFT code", "energy_above_hull_meV_per_atom": 30, "magnetic_order": "none"}, "notes_on_the_results": {"notes": ["VASP then ran HSE06 on one of the defect's structures and on the perfect cell, with the atoms held. Those are the states that were stable in r²SCAN or might become so, and the hybrid hasn't tested any other charge. The valence-band top is the perfect cell's highest level, moved by r²SCAN's step from its k-point to the true top, and the gap of 1.2 eV is HSE06's by our DFT code. These values leave out spin–orbit coupling, which narrows the ground state's gap by 0.19 eV.", "The defect is neutral at every Fermi level, with no level found in the gap. No positive state was found to be stable in the gap. No negative state was found to be stable in the gap.", "Counting from the valence-band top, the study from r²SCAN+rVV10's energies, in the same gap, has no level in the gap.", "At a charge of 0, it has 3 W at 2.07 Å, where Te had 3 W at 2.72 Å, and lies 0.8 Å off the site.", "The remaining notes are on the crystal's structure and ground state.", "The crystal lies 30 meV per atom above another structure of this formula, one from the Materials Project in space group Pmn2_1."]}, "run_times": {"this_property": ["Our DFT code, r²SCAN single point, 2 runs (6 atoms): 4 s (98 k-points) and 4 s (363 k-points) on 4 vCPUs (AMD EPYC 9R45).", "Our DFT code, r²SCAN single point with band energies, 4 runs (6 atoms): from 4 s (98 k-points, bands at 24 k-points) to 9 s (128 k-points, bands at 4 k-points) on 4 vCPUs, summing to 25 s.", "Our DFT code, HSE06 single point with band energies (6 atoms, 128 k-points, bands at 2 k-points): 77 s on 16 vCPUs (Intel Xeon).", "Our DFT code, r²SCAN DFPT Γ-point phonons, permittivity and Born charges with their ground state (6 atoms, 243 k-points, further k-points of its own for the field's response): 71 s on 4 vCPUs (AMD EPYC 9R45).", "pydefect, finite-size charge corrections, 12 runs: 2 to 3 s each on 4 vCPUs (Intel Xeon), summing to 34 s.", "Its runs, timed or not, include those on the perfect crystal, and the semilocal search for the defect's structures."]}}